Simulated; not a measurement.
{"formula": "CaZrV2O8", "space_group": "I-4m2", "property": "point defect", "of": {"defect": "Zr on V's site", "site": ["V", "2b", 0, 0, 0.5]}, "method": {"name": "r²SCAN supercell at one k-point, searched from several starting structures in PBEsol, relaxed in VASP, given its energies by single points in our DFT code, corrected for its size, and set against HSE06's band edges", "program": "VASP 6.6.1 for the supercells' structures, with our DFT code for their energies, our DFT code for the band edges and the permittivity, and pydefect 0.10.1 for the correction", "known_error": "This sort of defect wasn't checked systematically, but donors' levels deeper than 0.1 eV were 0.4 eV from measured ones on average, and anion vacancies' 0.6 eV; formation energies were 0.5 eV off for Schottky and Frenkel pairs, nearly all in halides, and a like calculation of neutral oxygen vacancies was 0.8 eV off. All those tests but the oxygen vacancies' had VASP's energies for the supercells, and not our DFT code's. The cells weren't relaxed again in our DFT code, which would usually change the energies only slightly."}, "notes": ["Its structure at a charge of +1 isn't described here, and may differ by bonds that are broken or made. Only the nearest neighbours are listed, so longer bonds may be left out. In such a compound of V, HSE06's gap may be too wide as well as too narrow, and the levels' depths err with it. The edges' error also passes into the formation energies of charged states, and of those with a shallow or localised carrier.", "The remaining notes are on the crystal's structure and ground state.", "In our tests on thirteen oxides of pentavalent V, the gap in r²SCAN was from 13% narrower than the measured one to 30% wider, and more often wider."], "caution": "Some of these results are doubtful; see the notes after them.", "values": {"host_band_gap_eV": 3.98, "stable_charges": null, "transition_levels": [{"charges": "+2/+1", "above_valence_band_eV": null, "below_conduction_band_eV": null}, {"charges": "+1/-1", "above_valence_band_eV": null, "below_conduction_band_eV": null}], "formation_energy_with_fermi_level_at_valence_band_top_eV": {"+3": 0.81, "+2": 0.67, "+1": null, "-1": 5.01}, "formation_energy_with_fermi_level_in_mid_gap_eV": 3.02, "growth_for_these_energies": {"favours_the_defect": "most", "chemical_potentials_from_elements_at_0_K_eV": {"Zr": -9.03, "V": -6.22}, "in_equilibrium_with": ["O₂ gas at 1000 K and 1 bar", "solid ZrO₂ from the Materials Project", "solid Ca₂V₂O₇ from the Materials Project"]}, "opposite_growth": {"chemical_potentials_from_elements_at_0_K_eV": {"Zr": -8.05, "V": -4.54}, "in_equilibrium_with": ["solid Ca₂V₂O₇ from the Materials Project", "solid V₆O₁₃ from the Materials Project", "solid CaV₂O₆ from the Materials Project"], "adds_to_formation_energy_eV": 0.71}, "unpaired_electrons": {"+2": 1, "+1": 0, "-1": 0}}, "structure": {"cell": {"a": 7.011, "c": 6.143}, "sites": [["Ca", "2a", 0, 0, 0], ["Zr", "2c", 0, 0.5, 0.25], ["V", "2b", 0, 0, 0.5], ["V", "2d", 0, 0.5, 0.75], ["O", "8i", 0.1964, 0, 0.6649], ["O", "8i", 0.3219, 0, 0.0612]], "relaxed_in": "r²SCAN", "starting_structure": "a calculated one from the Materials Project"}, "ground_state": {"method": "r²SCAN", "program": "our DFT code", "energy_above_hull_meV_per_atom": 0, "magnetic_order": "none"}, "notes_on_the_results": {"notes": ["Charges from +3 to −1 were calculated, in a supercell of 72 atoms whose images lie 9.9 Å apart. There, at one mean-value k-point, away from Γ, VASP relaxed 23 defect structures with PBEsol, and then, with r²SCAN, the best at each charge that the defect held. A relaxation stops, often at its first step in the second functional, once it is predicted to gain under 4 meV more in the first or 8 meV in the second, and that gain is counted. One that runs out of steps may have up to 50 meV left. The size correction (after Kumagai and Oba) uses a static permittivity of 13 to 21 by axis. Of two sites it is on the one that is lowest at a charge of −1, by 0.53 eV in PBEsol. Its other charges were started only there, and on another site its levels may differ.", "Aligned by the mean electrostatic potential, HSE06's valence-band top lies 0.67 eV below r²SCAN's, and its conduction-band bottom 0.45 eV above r²SCAN's, whose gap is 2.86 eV with the supercell's settings. Unless it is said below, a deep level stays put while those edges move, so its depth changes by that edge's shift.", "The formation energies and levels are from single points in our DFT code with r²SCAN, at the same k-point, on the structures that VASP relaxed: the perfect cell's and the defect's at charges of +3, +2, +1, 0 and −1, and also as the trapped hole distorts it. The elements' energies are our DFT code's too, as the chemical potentials are. The structures, the spins and the orbitals that decide which states count are VASP's. So are r²SCAN's own gap and band edges above.", "At a charge of −1, it has 4 O at 1.93 Å, where V had 4 O at 1.71 Å. At a charge of +2, with one unpaired electron and 93% of the atoms' spin on two O, it has 6 O at 1.96 to 2.25 Å, where V had 4 O at 1.71 Å (of which 1 O is now 2.40 Å away), and lies 1.4 Å off the site, and 2 O atoms have moved 1.0 to 1.2 Å towards the defect's site, and two O have formed a bond of 1.36 Å.", "At a charge of +3 it or the atoms near it can rearrange, but the best such structure that was found misses being stable by 0.14 eV where it comes nearest: it has 7 O at 1.93 to 2.27 Å, where V had 4 O at 1.71 Å, and lies 1.9 Å off the site, and one O atom has moved 1.6 Å towards the defect's site, and two O have formed a bond of 1.41 Å.", "At a charge of +3 at least one starting structure didn't settle, or rearranged the whole cell, and is left out. Where Zr has a partly filled d or f shell, its levels are less sure, since r²SCAN misplaces such a shell.", "These further numbers aren't settled. The distortion that traps the hole costs 0.96 eV, so that its light would peak at 2.22 eV.", "The closed shell at a charge of +1 came out unstable beside a stable open one, from whose structure it wasn't started. So a lower form or spin of it may have been missed, and its energy and levels aren't settled.", "These numbers aren't settled, and are only for information. The charges that came out stable are +2 and −1. With the Fermi level at the valence-band top, the formation energy came out at 2.87 eV at a charge of +1. Counted from the valence-band top, the runs put the level (+2/−1) at 1.45 eV.", "With the Fermi level at the valence-band top, the formation energy is 4.20 eV at a charge of 0. By these runs that charge is never stable.", "O₂ is taken as no richer than at 1000 K and 1 bar, and all else is at 0 K. The supercell's shape and volume were held, and the strain around this Zr reaches its images, so the formation energies may be too high or too low."]}, "run_times": {"this_property": ["Our DFT code, r²SCAN single point, 8 runs: from 4 s (12 atoms, 4×4×4 k-mesh) to 56 s (72 atoms, 1 k-point, charged cell) on 4 vCPUs, summing to 4.3 min.", "Our DFT code, HSE06 single point with band energies (12 atoms, 4×4×4 k-mesh, bands at 1 k-point): 28 s on 16 vCPUs (AMD EPYC).", "Our DFT code, r²SCAN single point with band energies (12 atoms, 5×5×5 k-mesh, bands at 4 k-points): 8 s on 4 vCPUs (AMD EPYC).", "Our DFT code, r²SCAN DFPT Γ-point phonons, permittivity and Born charges with their ground state (12 atoms, 5×5×5 k-mesh, further k-points of its own for the field's response): 1.8 min on 4 vCPUs (Intel Xeon Platinum 8488C).", "pydefect, finite-size charge corrections, 30 runs: 2 to 4 s each on 4 vCPUs, summing to 77 s.", "Our DFT code, r²SCAN single point with band energies (12 atoms, 5×5×5 k-mesh, bands at 16 k-points): 10 s on 4 vCPUs (Intel Xeon).", "Its runs, timed or not, include those on the perfect crystal, and any on an element, but not those behind its hull of competing phases."]}}